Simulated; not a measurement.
{"material": "amorphous Sb₃₄Ge₃₂Te₃₄", "family": "selector and phase-change alloys", "design": {"base": "Ge", "second": "Sb", "second_percent": 34, "third": "Te", "third_percent": 34, "fourth": null, "fourth_percent": 0}, "nominal_atomic_percent": {"Ge": 32.0, "Sb": 34.0, "Te": 34.0}, "method": "One cell of this glass, which learned potentials quenched from the melt and DFT then relaxed. One cell's values scatter about the glass's. The melts were cooled under a load, which was chosen to bring six trial glasses near their measured densities. So fast a quench leaves more disorder than a real glass has, and the composition may really crystallise or unmix. VASP then calculated the cells in r²SCAN+rVV10 at one k-point, without spin. A cell counts as relaxed if no force is over 0.15 eV/Å. A learned potential proposes how the ions follow a strain or a field, and directions in which it slides are pinned. That can leave one cell's modulus a fifth too high. The moduli are Voigt's averages, an upper bound. Neighbours are counted within 0.4 Å of the sum of their covalent radii but not across four-membered rings, and their means are over the atoms. The mean bond length averages each kind of bond's median. The formation energy is from the elements' crystals and molecules, whose runs had their own cutoff and k-meshes, with no correction. The electrons' responses are plain r²SCAN's. The spectrum is of independent electrons on a finer mesh, with the empty bands raised by HSE06's shift. Tauc's line is fitted where α is 100,000 to 400,000 per cm. The index is at 1550 nm, from that spectrum alone. The index leaves out the defects' absorption, below the Tauc gap or under 0.25 eV in r²SCAN. A nearly gapless cell's index can be a fifth from the others'.", "check_against_measurements": {"summary": "Against measurements on chalcogenide films and glasses, this method's mean error, and its root-mean-square error in a change, were: density 3% low and 4% (32 cases, and 1 with no value); Young's modulus 14% low and 20% (32 cases); index 7% high and 11% (18 cases); dielectric constant κ 4% high and 24% (8 cases, and 2 with no value); Tauc gap 22% low and 29% (27 cases). Over amorphous materials of all sorts, they were 1% high and 2% for 50 bond lengths, and 1% high and 13% for 53 coordination numbers. Between like materials the Tauc gap did no better than predicting no change. There were too few cases to judge dielectric constant κ. No formation energy or thermal conductivity was compared.", "properties": {"density": {"bar": "met", "least_change_taken_as_resolved": "10%"}, "Young's modulus": {"bar": "missed, with an error in a change of 20%, against a bar of 13% and 44% for predicting no change", "least_change_taken_as_resolved": "22%"}, "refractive index": {"bar": "missed, with an error in a change of 11%, against a bar of 3.5% and 22% for predicting no change", "least_change_taken_as_resolved": "13%"}, "mean bond length": {"bar": "missed, with an error in a change of 2.7% among films, against a bar of 2% and 22% for predicting no change", "least_change_taken_as_resolved": "4%"}, "mean coordination number": {"bar": "missed, with an error in a change of 13% (15% among films), against a bar of 10% and 69% for predicting no change", "least_change_taken_as_resolved": "17%"}}, "failed": {"Tauc gap, between like materials": "an error in a change of 29%, against a bar of 9% and 24% for predicting no change"}}, "atoms_in_the_cell": {"Ge": 32, "Sb": 34, "Te": 34}, "density_g_per_cm3": 5.732, "youngs_modulus_gpa": 33.69, "mean_coordination": 3.04, "mean_bond_length_angstrom": 2.731, "formation_energy_ev_per_atom": 0.086, "bulk_modulus_gpa": 24.474, "shear_modulus_gpa": 13.258, "failures": [], "structure_from_the_learned_potential": {"cubic_cell_side_angstrom": 14.587, "positions_angstrom": {"Ge": [[6.608, 1.626, 9.952], [1.809, 3.476, 13.056], [3.4, 2.183, 4.07], [10.689, 0.3, 9.907], [2.488, 13.356, 5.501], [2.135, 7.576, 6.936], [1.333, 5.175, 1.958], [8.397, 0.347, 8.803], [12.862, 2.886, 12.445], [1.78, 5.253, 6.12], [11.086, 1.189, 12.237], [11.347, 4.685, 11.69], [11.641, 11.614, 2.235], [3.658, 4.234, 9.558], [0.082, 6.217, 10.575], [9.897, 11.76, 6.923], [10.228, 7.677, 5.791], [2.661, 9.39, 10.175], [0.906, 2.143, 4.347], [2.431, 11.034, 6.544], [0.041, 11.576, 7.315], [4.808, 12.253, 1.733], [8.849, 9.639, 6.038], [10.622, 9.32, 2.362], [4.745, 8.186, 1.955], [0.908, 8.068, 9.053], [5.662, 10.268, 2.97], [1.946, 3.015, 0.912], [3.293, 6.401, 2.936], [0.363, 0.017, 5.52], [1.145, 5.836, 12.774], [0.159, 13.204, 1.281]], "Sb": [[6.808, 10.434, 14.079], [4.073, 12.16, 13.734], [12.831, 5.768, 7.144], [10.96, 0.357, 5.063], [13.216, 13.36, 3.881], [11.438, 5.178, 3.099], [11.037, 4.005, 5.735], [12.583, 3.978, 0.362], [10.979, 7.625, 8.314], [10.672, 1.521, 2.399], [12.175, 7.824, 4.016], [14.201, 6.465, 0.302], [6.548, 10.868, 11.198], [13.837, 3.914, 9.306], [0.5, 1.837, 11.442], [5.689, 14.524, 13.351], [4.826, 8.004, 10.732], [9.162, 9.7, 10.783], [0.501, 12.228, 11.362], [4.176, 1.609, 1.508], [8.638, 5.568, 5.62], [9.958, 4.78, 13.981], [8.984, 2.041, 13.639], [8.591, 5.399, 2.7], [8.372, 6.386, 8.749], [12.181, 1.488, 8.038], [14.574, 4.645, 4.257], [9.68, 10.553, 13.525], [12.374, 14.088, 13.882], [6.819, 13.702, 5.295], [3.644, 6.739, 13.072], [7.627, 3.485, 11.539], [4.406, 3.994, 12.52], [12.502, 11.609, 12.523]], "Te": [[12.331, 7.08, 11.412], [11.194, 12.345, 9.987], [7.922, 13.249, 12.147], [4.161, 4.659, 4.896], [4.28, 6.566, 8.25], [6.564, 7.683, 0.148], [8.158, 2.605, 2.968], [5.758, 3.334, 8.183], [5.392, 4.027, 0.726], [8.436, 1.6, 6.504], [9.417, 12.627, 4.408], [2.429, 9.141, 1.259], [2.109, 8.447, 4.154], [12.781, 11.113, 5.512], [7.043, 8.742, 7.669], [8.326, 7.103, 11.535], [13.622, 9.927, 9.093], [4.461, 0.466, 10.82], [8.133, 9.19, 3.447], [1.682, 3.242, 7.871], [2.599, 13.273, 2.848], [3.303, 11.658, 9.007], [9.912, 3.688, 9.686], [6.636, 14.049, 2.156], [14.528, 1.589, 1.958], [7.407, 12.624, 8.102], [1.493, 9.858, 12.449], [14.408, 14.281, 8.095], [4.183, 0.692, 6.146], [10.553, 8.139, 0.058], [5.332, 11.077, 5.391], [13.629, 10.662, 0.723], [10.111, 13.459, 0.869], [1.7, 13.93, 13.439]]}}, "structure_relaxed_by_dft": {"cubic_cell_side_angstrom": 14.627, "positions_angstrom": {"Ge": [[6.597, 1.543, 9.936], [1.762, 3.332, 13.077], [3.435, 2.257, 4.129], [10.739, 0.291, 9.89], [2.521, 13.447, 5.636], [2.42, 7.723, 7.09], [1.316, 5.136, 1.923], [8.448, 0.338, 8.812], [12.874, 2.968, 12.293], [1.911, 5.421, 6.178], [11.097, 1.238, 12.182], [11.342, 4.763, 11.537], [11.628, 11.756, 2.288], [3.721, 4.058, 9.691], [0.045, 6.279, 10.617], [9.749, 11.741, 6.914], [10.228, 7.821, 5.822], [2.59, 9.378, 10.317], [0.924, 2.208, 4.41], [2.564, 11.028, 6.571], [0.151, 11.596, 7.35], [4.817, 12.198, 1.729], [8.671, 9.679, 5.972], [10.583, 9.43, 2.37], [4.712, 8.128, 1.83], [0.947, 8.037, 9.075], [5.464, 10.189, 3.077], [1.955, 2.965, 0.909], [3.273, 6.38, 2.863], [0.372, 0.072, 5.599], [1.116, 5.718, 12.777], [0.184, 13.19, 1.464]], "Sb": [[6.857, 10.362, 14.226], [4.014, 12.127, 13.744], [12.915, 5.995, 7.137], [11.026, 0.233, 5.241], [13.283, 13.374, 3.955], [11.6, 5.307, 3.053], [11.171, 4.174, 5.693], [12.605, 3.834, 0.205], [10.917, 7.669, 8.38], [10.948, 1.527, 2.586], [12.175, 7.959, 4.015], [14.155, 6.359, 0.241], [6.476, 10.888, 11.381], [13.846, 4.077, 9.195], [0.422, 1.723, 11.448], [5.563, 14.543, 13.343], [4.763, 8.009, 10.97], [9.119, 9.707, 10.882], [0.555, 12.401, 11.39], [4.197, 1.571, 1.583], [8.714, 5.66, 5.596], [10.003, 4.759, 13.916], [8.97, 2.068, 13.615], [8.711, 5.336, 2.663], [8.303, 6.346, 8.686], [12.136, 1.555, 7.996], [0.071, 4.746, 4.324], [9.72, 10.582, 13.603], [12.56, 14.301, 13.792], [6.877, 13.87, 5.274], [3.613, 6.567, 13.185], [7.628, 3.456, 11.462], [4.426, 3.849, 12.648], [12.565, 11.746, 12.501]], "Te": [[12.392, 7.184, 11.555], [11.251, 12.366, 9.96], [7.854, 13.303, 12.172], [4.257, 4.749, 4.859], [4.348, 6.491, 8.552], [6.584, 7.592, 0.054], [8.364, 2.523, 3.024], [5.804, 3.316, 8.173], [5.47, 3.983, 0.793], [8.532, 1.611, 6.513], [9.356, 12.638, 4.36], [2.308, 9.074, 1.149], [2.039, 8.541, 3.913], [12.969, 11.073, 5.521], [6.929, 8.69, 7.624], [8.344, 7.073, 11.562], [13.668, 9.835, 9.006], [4.387, 0.424, 10.757], [7.997, 9.192, 3.376], [1.733, 3.37, 7.886], [2.627, 13.23, 2.945], [3.407, 11.562, 9.079], [9.837, 3.653, 9.545], [6.729, 13.921, 2.017], [14.569, 1.638, 2.032], [7.341, 12.72, 8.027], [1.249, 9.906, 12.503], [14.369, 14.403, 8.144], [4.223, 0.785, 6.242], [10.534, 8.151, 0.11], [5.279, 11.131, 5.48], [13.668, 10.735, 0.838], [10.292, 13.782, 0.861], [1.818, 13.993, 13.481]]}}, "run_times": ["melt and quench on a learned NEP in LAMMPS, and an anneal on PET-MAD-S 1.6, 6 runs (100 atoms): 1,160 to 1,261 s each on 4 vCPUs (AMD EPYC).", "r²SCAN+rVV10 relaxation in VASP, 6 runs (100 atoms): 734 to 1,716 s each on 16 vCPUs (AMD EPYC, Intel Xeon).", "r²SCAN response to a field in VASP, with no result, 2 runs: 109 to 121 s each on 16 vCPUs (AMD EPYC).", "r²SCAN+rVV10 elastic constants in VASP, 6 runs (100 atoms): 737 to 2,111 s each on 16 vCPUs (AMD EPYC, Intel Xeon).", "HSE06 levels in VASP, 4 runs (100 atoms): 148 to 330 s each on 16 vCPUs (AMD EPYC, Intel Xeon).", "r²SCAN optical spectrum in VASP, 4 runs (100 atoms): 558 to 904 s each on 16 vCPUs (AMD EPYC).", "r²SCAN response to a field in VASP, 2 runs (100 atoms): 2,859 to 4,981 s each on 16 vCPUs (AMD EPYC).", "r²SCAN+rVV10 force constants in VASP, 2 runs (100 atoms): 587 to 688 s each on 16 vCPUs (AMD EPYC)."]}